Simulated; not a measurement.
{"formula": "Sr3Rh4Si4", "space_group": "Immm", "property": "electric field gradients and quadrupole couplings", "method": {"name": "r²SCAN", "program": "dft", "known_error": "In our tests on 74 crystals, 83 quadrupole couplings of various elements lay typically 10% from the measured ones, and within 25% four times in five, though small ones can be far off."}, "notes": ["The gradients are for atoms at rest. Vzz is the tensor's principal value of largest size. A coupling is the size of eQVzz/h, for the isotope's tabulated quadrupole moment Q (Stone, IAEA, INDC(NDS)-0833, 2021). A site's number counts its element's sites in the structure's order."], "caution": "Some of these results are doubtful; see the notes after them.", "values": {"sites": {"Sr1": {"Vzz_1e21_V_per_m2": -4.09, "asymmetry": 0.18, "Vzz_axis": "along b", "isotope": "87Sr", "quadrupole_coupling_size_MHz": 30.2, "highest_NQR_line_MHz": 5.02}, "Sr2": {"Vzz_1e21_V_per_m2": -3.5, "asymmetry": 0.51, "Vzz_axis": "along b", "isotope": "87Sr", "quadrupole_coupling_size_MHz": 25.8, "highest_NQR_line_MHz": 4.22}, "Rh1": {"Vzz_1e21_V_per_m2": 3.55, "asymmetry": 0.93}, "Rh2": {"Vzz_1e21_V_per_m2": -9.11, "asymmetry": 0.59}, "Si1": {"Vzz_1e21_V_per_m2": -1.44, "asymmetry": 0.76}, "Si2": {"Vzz_1e21_V_per_m2": -2.69, "asymmetry": 0.59}}}, "structure": {"cell": {"a": 4.021, "b": 4.433, "c": 24.55}, "sites": [["Sr", "2a", 0, 0, 0], ["Sr", "4j", 0.5, 0, 0.1443], ["Rh", "4i", 0, 0, 0.2487], ["Rh", "4j", 0.5, 0, 0.3991], ["Si", "4i", 0, 0, 0.4512], ["Si", "4j", 0.5, 0, 0.2987]], "relaxed_in": "r²SCAN", "starting_structure": "a calculated one from the Alexandria database"}, "ground_state": {"method": "r²SCAN", "program": "dft", "energy_above_hull_meV_per_atom": 85, "magnetic_order": "none"}, "notes_on_the_results": {"notes": ["At Rh1, Rh2, Si1 and Si2, a coarser mesh of k-points may change the gradient by up to a quarter, or by 0.04 × 10²¹ V/m² where it is small.", "Where the asymmetry is near 1, Vzz's sign and axis say little.", "The remaining notes are on the crystal's structure and ground state.", "Another structure of this formula, one from Alexandria in space group I-43m, lies 42 meV per atom below the crystal."]}, "run_times": {"this_property": ["r²SCAN single point with electric field gradients (11 atoms, 880 k-points): 20 s on 16 vCPUs (Intel Xeon).", "r²SCAN single point with electric field gradients (11 atoms, 392 k-points): 59 s on 4 vCPUs (Intel Xeon).", "Together these used 9.3 vCPU-minutes."]}}